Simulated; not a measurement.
{"formula": "MgAl(HPO4)(PO4)·2H2O", "space_group": "P2_1", "property": "band gap under pressure", "method": {"name": "r²SCAN, from cells of slightly less and more volume with the shape and atoms relaxed, at 0 K", "program": "dft", "known_error": "In our tests of r²SCAN on nine mostly stiff crystals without moments, the gap's dE/d ln V was on average 1.0 eV from the measured one and its dE/dP 7 meV per GPa, though a soft crystal's error per GPa can be many times that."}, "notes": ["The remaining notes are on the crystal's structure and ground state.", "The gap in r²SCAN is typically 20 to 30% too narrow, by our tests."], "values": {"gap_slope_with_pressure_meV_per_GPa": 96.7, "gap_slope_with_log_volume_eV": -4.1, "least_direct_gap_slope_with_log_volume_eV": -3.59, "hydrostatic_bulk_modulus_GPa": 42.4}, "structure": {"cell": {"a": 4.986, "b": 7.767, "c": 9.933, "beta": 102.92}, "sites": [["Mg", "2a", 0.0132, -0.0058, 0.3484], ["Al", "2a", 0.2249, 0.5403, 0.1265], ["H", "2a", 0.249, 0.1447, 0.1678], ["H", "2a", 0.25, 0.7367, 0.8297], ["H", "2a", 0.2484, 0.8252, 0.6893], ["H", "2a", 0.2847, 0.2741, 0.4934], ["H", "2a", 0.4143, 0.9739, 0.2054], ["P", "2a", 0.3087, 0.2571, 0.9201], ["P", "2a", 0.3614, 0.6092, 0.4353], ["O", "2a", 0.1129, 0.1029, 0.8838], ["O", "2a", 0.1583, 0.7379, 0.7327], ["O", "2a", 0.2106, 0.7767, 0.4128], ["O", "2a", 0.2337, 0.0281, 0.1996], ["O", "2a", 0.238, 0.4775, 0.5165], ["O", "2a", 0.252, 0.3377, 0.054], ["O", "2a", 0.2853, 0.3826, 0.8035], ["O", "2a", 0.3297, 0.149, 0.4823], ["O", "2a", 0.3942, 0.6851, 0.0372], ["O", "2a", 0.3983, 0.5234, 0.2989]], "relaxed_in": "r²SCAN", "starting_structure": "a calculated one from the Materials Cloud three-dimensional crystals database, as copied in the data set Massive Atomic Diversity"}, "ground_state": {"method": "r²SCAN", "program": "dft", "energy_above_hull_meV_per_atom": 8, "band_gap_eV": 6.02, "magnetic_order": "none"}, "notes_on_the_results": {"notes": ["With 2% less and more volume (steps of 0.02 in ln V), and the shape and atoms relaxed, the pressure changes by +0.91 and −0.79 GPa, which is a bulk modulus of 42.4 GPa. Each 1% of volume changes a by 0.39%, b by 0.29% and c by 0.27%, and the angles too.", "The r²SCAN gap changes by +83 meV when squeezed and by −80 meV when stretched, so dE/d ln V is −4.10 eV and dE/dP is 96.7 meV per GPa.", "The least direct gap changes by +74 meV when squeezed and by −70 meV when stretched, so its dE/d ln V is −3.59 eV and its dE/dP is 84.7 meV per GPa."]}, "run_times": {"this_property": ["r²SCAN relaxation in a fixed cell, 9 runs (38 atoms, 108 k-points): from 27 s (2 steps) to 88 s (8 steps) on 16 vCPUs (AMD EPYC), summing to 8.4 min.", "r²SCAN single point with band energies, 3 runs (38 atoms, bands at 39 k-points): from 15 s to 18 s (both of those: 30 k-points) on 16 vCPUs (AMD EPYC), summing to 50 s.", "Together these used 2.5 vCPU-hours."]}}